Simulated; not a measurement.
{"material": "amorphous Mg₀.₅Zn₀.₅O₀.₇₃N₀.₁₈ on 4H-SiC", "family": "amorphous insulators on GaN and silicon carbide", "design": {"channel": "4H-SiC", "host": "Mg", "guest": "Zn", "share": 0.5, "nitrogen": 0.2}, "what": "one periodic stack of amorphous Mg₀.₅Zn₀.₅O₀.₇₃N₀.₁₈ and 4H-SiC(0001), with two interfaces", "formula": "Mg34Zn34C120H24N14O59Si120", "method": "Quenched from the melt with the learned potential PET-MAD, and partly relaxed in r²SCAN with the channel's inner planes held. The barriers use this stack's line-up, HSE06 edges for the channel, and dielectric-dependent PBE0 edges for the vibrating glass. The channel is two mirrored halves, whose backs are capped with hydrogen and face each other across a gap.", "check_against_measurements": {"summary": "Barriers for holes were compared with 18 photoemission values from three groups, mostly of simple oxides on GaN. A change of insulator within one group's values was 0.63 eV off, against 1.03 eV for predicting no change, but among the metal oxides alone it was hardly better than predicting no change. Barriers for electrons failed the same check (1.6 eV off, no better than no change), and oxynitrides, the interface's own dipole and the other properties are unchecked.", "properties": {"barrier for holes": {"bar": "missed, with an error in a change of 0.63 eV, where 0.5 was allowed and predicting no change gives 1.03", "least_change_taken_as_resolved": "0.65 eV"}}, "failed": {"barrier for electrons": "an error in a change of 1.63 eV, against a bar of 0.50 and 1.60 for predicting no change"}}, "known_limit": "Against 12 measured cases on GaN and SiC, ten of this method's conduction edges were within about 0.8 eV, as often high as low. MgO's was about 3 eV too low, and that of an oxide of Al and Ti 1.5 eV too high. So a change in the barrier for electrons between insulators was no better than predicting none.", "caveats": ["By our own rule, a cell is partly crystallised if its cations' strongest Bragg peak is over half a perfect crystal's. Glassy ones have 0.15 to 0.4 of it, and some lie between.", "The hybrid's gaps of these glasses can miss those of real films by about 2 eV either way. Silica's is 9.9 eV against a measured 8.9 (Afanas'ev and Stesmans, 2000), and MgO's barriers on GaN are 2.3 eV for holes and 0.1 for electrons, against a measured 1.2 and 2.8 (Supardan and colleagues, 2019)."], "quench_ps": 14.1, "partly_crystallised": false, "strongest_bragg_peak_of_the_cations": 0.303, "barriers_ev": {"electrons": null, "holes": null}, "r2scan_gap_at_one_k_point_ev": 0.022, "largest_force_left_ev_angstrom": 0.136, "structure_from_learned_potential": {"lattice_angstrom": [[9.228, 5.328, 0.0], [-9.228, 5.328, 0.0], [0.0, 0.0, 47.325]], "sites_fractional": [["Si", 0.0017, 0.4981, 0.5796], ["Si", 0.1627, 0.8307, 0.5795], ["Si", 0.9952, 0.9959, 0.5813], ["Si", 0.1665, 0.334, 0.579], ["Si", 0.3331, 0.6669, 0.5801], ["Si", 0.3314, 0.1651, 0.5779], ["Si", 0.5, 0.4983, 0.5794], ["Si", 0.6665, 0.8322, 0.5816], ["Si", 0.4967, 0.9969, 0.578], ["Si", 0.6656, 0.3291, 0.5784], ["Si", 0.8319, 0.6655, 0.5808], ["Si", 0.8329, 0.166, 0.581], ["C", 0.1674, 0.6668, 0.5662], ["C", 0.3296, 0.9969, 0.5656], ["C", 0.1625, 0.1637, 0.5666], ["C", 0.3342, 0.5008, 0.5664], ["C", 0.5008, 0.8311, 0.5667], ["C", 0.4991, 0.3325, 0.5655], ["C", 0.6666, 0.6665, 0.5672], ["C", 0.8311, 0.9968, 0.5672], ["C", 0.6651, 0.1632, 0.5656], ["C", 0.8336, 0.4998, 0.5668], ["C", 0.9972, 0.8316, 0.5669], ["C", 0.9994, 0.3321, 0.5659], ["Si", 0.1669, 0.6667, 0.5261], ["Si", 0.3325, 0.9992, 0.5257], ["Si", 0.1651, 0.1657, 0.5262], ["Si", 0.3334, 0.5004, 0.5261], ["Si", 0.5007, 0.8328, 0.5262], ["Si", 0.4998, 0.3334, 0.5257], ["Si", 0.667, 0.6672, 0.5265], ["Si", 0.8327, 0.9992, 0.5267], ["Si", 0.6667, 0.166, 0.5259], ["Si", 0.8336, 0.5003, 0.5263], ["Si", 0.9992, 0.833, 0.5264], ["Si", 0.9996, 0.333, 0.5261], ["C", 0.1667, 0.5, 0.5127], ["C", 0.3333, 0.8333, 0.5127], ["C", 0.1667, 1.0, 0.5127], ["C", 0.3333, 0.3333, 0.5127], ["C", 0.5, 0.6667, 0.5127], ["C", 0.5, 0.1667, 0.5127], ["C", 0.6667, 0.5, 0.5127], ["C", 0.8333, 0.8333, 0.5127], ["C", 0.6667, 1.0, 0.5127], ["C", 0.8333, 0.3333, 0.5127], ["C", 0.0, 0.6667, 0.5127], ["C", 0.0, 0.1667, 0.5127], ["Si", 0.1667, 0.5, 0.4727], ["Si", 0.3333, 0.8333, 0.4727], ["Si", 0.1667, 1.0, 0.4727], ["Si", 0.3333, 0.3333, 0.4727], ["Si", 0.5, 0.6667, 0.4727], ["Si", 0.5, 0.1667, 0.4727], ["Si", 0.6667, 0.5, 0.4727], ["Si", 0.8333, 0.8333, 0.4727], ["Si", 0.6667, 1.0, 0.4727], ["Si", 0.8333, 0.3333, 0.4727], ["Si", 0.0, 0.6667, 0.4727], ["Si", 0.0, 0.1667, 0.4727], ["C", 0.1667, 0.6667, 0.4593], ["C", 0.3333, 0.0, 0.4593], ["C", 0.1667, 0.1667, 0.4593], ["C", 0.3333, 0.5, 0.4593], ["C", 0.5, 0.8333, 0.4593], ["C", 0.5, 0.3333, 0.4593], ["C", 0.6667, 0.6667, 0.4593], ["C", 0.8333, 0.0, 0.4593], ["C", 0.6667, 0.1667, 0.4593], ["C", 0.8333, 0.5, 0.4593], ["C", 0.0, 0.8333, 0.4593], ["C", 0.0, 0.3333, 0.4593], ["Si", 0.1667, 0.6667, 0.4194], ["Si", 0.3333, 0.0, 0.4194], ["Si", 0.1667, 0.1667, 0.4194], ["Si", 0.3333, 0.5, 0.4194], ["Si", 0.5, 0.8333, 0.4194], ["Si", 0.5, 0.3333, 0.4194], ["Si", 0.6667, 0.6667, 0.4194], ["Si", 0.8333, 0.0, 0.4194], ["Si", 0.6667, 0.1667, 0.4194], ["Si", 0.8333, 0.5, 0.4194], ["Si", 0.0, 0.8333, 0.4194], ["Si", 0.0, 0.3333, 0.4194], ["C", 1.0, 0.5, 0.4063], ["C", 0.1667, 0.8333, 0.4063], ["C", 0.0, 0.0, 0.4063], ["C", 0.1667, 0.3333, 0.4063], ["C", 0.3333, 0.6667, 0.4063], ["C", 0.3333, 0.1667, 0.4063], ["C", 0.5, 0.5, 0.4063], ["C", 0.6667, 0.8333, 0.4063], ["C", 0.5, 1.0, 0.4063], ["C", 0.6667, 0.3333, 0.4063], ["C", 0.8333, 0.6667, 0.4063], ["C", 0.8333, 0.1667, 0.4063], ["Si", 1.0, 0.5, 0.3663], ["Si", 0.1667, 0.8333, 0.3663], ["Si", 0.0, 0.0, 0.3663], ["Si", 0.1667, 0.3333, 0.3663], ["Si", 0.3333, 0.6667, 0.3663], ["Si", 0.3333, 0.1667, 0.3663], ["Si", 0.5, 0.5, 0.3663], ["Si", 0.6667, 0.8333, 0.3663], ["Si", 0.5, 1.0, 0.3663], ["Si", 0.6667, 0.3333, 0.3663], ["Si", 0.8333, 0.6667, 0.3663], ["Si", 0.8333, 0.1667, 0.3663], ["C", 0.1667, 0.6667, 0.3529], ["C", 0.3333, 0.0, 0.3529], ["C", 0.1667, 0.1667, 0.3529], ["C", 0.3333, 0.5, 0.3529], ["C", 0.5, 0.8333, 0.3529], ["C", 0.5, 0.3333, 0.3529], ["C", 0.6667, 0.6667, 0.3529], ["C", 0.8333, 0.0, 0.3529], ["C", 0.6667, 0.1667, 0.3529], ["C", 0.8333, 0.5, 0.3529], ["C", 0.0, 0.8333, 0.3529], ["C", 0.0, 0.3333, 0.3529], ["H", 0.1667, 0.6667, 0.3303], ["H", 0.3333, 0.0, 0.3303], ["H", 0.1667, 0.1667, 0.3303], ["H", 0.3333, 0.5, 0.3303], ["H", 0.5, 0.8333, 0.3303], ["H", 0.5, 0.3333, 0.3303], ["H", 0.6667, 0.6667, 0.3303], ["H", 0.8333, 0.0, 0.3303], ["H", 0.6667, 0.1667, 0.3303], ["H", 0.8333, 0.5, 0.3303], ["H", 0.0, 0.8333, 0.3303], ["H", 0.0, 0.3333, 0.3303], ["Si", 0.0016, 0.5007, 0.9994], ["Si", 0.1673, 0.834, 0.9997], ["Si", 0.0016, 0.0016, 0.9999], ["Si", 0.1679, 0.3346, 0.9974], ["Si", 0.3351, 0.6705, 0.0003], ["Si", 0.3315, 0.1658, 0.9994], ["Si", 0.5008, 0.4971, 0.0001], ["Si", 0.6681, 0.8325, 0.0005], ["Si", 0.5008, 0.0008, 0.9993], ["Si", 0.6725, 0.3372, 1.0], ["Si", 0.833, 0.6671, 0.9991], ["Si", 0.8331, 0.1689, 0.9979], ["C", 0.1673, 0.6675, 0.0135], ["C", 0.3344, 0.0012, 0.0132], ["C", 0.1677, 0.1687, 0.0132], ["C", 0.3347, 0.5008, 0.0127], ["C", 0.5026, 0.8356, 0.0137], ["C", 0.5007, 0.3315, 0.0133], ["C", 0.6665, 0.6653, 0.0135], ["C", 0.8336, 0.0007, 0.0132], ["C", 0.6668, 0.1677, 0.0131], ["C", 0.8364, 0.5033, 0.0136], ["C", 0.9993, 0.833, 0.0131], ["C", 0.0016, 0.334, 0.0127], ["Si", 0.1665, 0.6668, 0.053], ["Si", 0.3334, 0.0002, 0.0529], ["Si", 0.1668, 0.1674, 0.0527], ["Si", 0.3331, 0.4997, 0.0526], ["Si", 0.5007, 0.834, 0.0531], ["Si", 0.4999, 0.3326, 0.0529], ["Si", 0.6667, 0.6664, 0.0531], ["Si", 0.8335, 0.0006, 0.0527], ["Si", 0.6668, 0.1667, 0.0527], ["Si", 0.834, 0.5006, 0.053], ["Si", 0.9999, 0.8331, 0.0528], ["Si", 0.0004, 0.3332, 0.0524], ["C", 0.1667, 0.5, 0.0664], ["C", 0.3333, 0.8333, 0.0664], ["C", 0.1667, 1.0, 0.0664], ["C", 0.3333, 0.3333, 0.0664], ["C", 0.5, 0.6667, 0.0664], ["C", 0.5, 0.1667, 0.0664], ["C", 0.6667, 0.5, 0.0664], ["C", 0.8333, 0.8333, 0.0664], ["C", 0.6667, 1.0, 0.0664], ["C", 0.8333, 0.3333, 0.0664], ["C", 0.0, 0.6667, 0.0664], ["C", 0.0, 0.1667, 0.0664], ["Si", 0.1667, 0.5, 0.1064], ["Si", 0.3333, 0.8333, 0.1064], ["Si", 0.1667, 1.0, 0.1064], ["Si", 0.3333, 0.3333, 0.1064], ["Si", 0.5, 0.6667, 0.1064], ["Si", 0.5, 0.1667, 0.1064], ["Si", 0.6667, 0.5, 0.1064], ["Si", 0.8333, 0.8333, 0.1064], ["Si", 0.6667, 1.0, 0.1064], ["Si", 0.8333, 0.3333, 0.1064], ["Si", 0.0, 0.6667, 0.1064], ["Si", 0.0, 0.1667, 0.1064], ["C", 0.1667, 0.6667, 0.1197], ["C", 0.3333, 0.0, 0.1197], ["C", 0.1667, 0.1667, 0.1197], ["C", 0.3333, 0.5, 0.1197], ["C", 0.5, 0.8333, 0.1197], ["C", 0.5, 0.3333, 0.1197], ["C", 0.6667, 0.6667, 0.1197], ["C", 0.8333, 0.0, 0.1197], ["C", 0.6667, 0.1667, 0.1197], ["C", 0.8333, 0.5, 0.1197], ["C", 0.0, 0.8333, 0.1197], ["C", 0.0, 0.3333, 0.1197], ["Si", 0.1667, 0.6667, 0.1596], ["Si", 0.3333, 0.0, 0.1596], ["Si", 0.1667, 0.1667, 0.1596], ["Si", 0.3333, 0.5, 0.1596], ["Si", 0.5, 0.8333, 0.1596], ["Si", 0.5, 0.3333, 0.1596], ["Si", 0.6667, 0.6667, 0.1596], ["Si", 0.8333, 0.0, 0.1596], ["Si", 0.6667, 0.1667, 0.1596], ["Si", 0.8333, 0.5, 0.1596], ["Si", 0.0, 0.8333, 0.1596], ["Si", 0.0, 0.3333, 0.1596], ["C", 1.0, 0.5, 0.1728], ["C", 0.1667, 0.8333, 0.1728], ["C", 0.0, 0.0, 0.1728], ["C", 0.1667, 0.3333, 0.1728], ["C", 0.3333, 0.6667, 0.1728], ["C", 0.3333, 0.1667, 0.1728], ["C", 0.5, 0.5, 0.1728], ["C", 0.6667, 0.8333, 0.1728], ["C", 0.5, 1.0, 0.1728], ["C", 0.6667, 0.3333, 0.1728], ["C", 0.8333, 0.6667, 0.1728], ["C", 0.8333, 0.1667, 0.1728], ["Si", 1.0, 0.5, 0.2128], ["Si", 0.1667, 0.8333, 0.2128], ["Si", 0.0, 0.0, 0.2128], ["Si", 0.1667, 0.3333, 0.2128], ["Si", 0.3333, 0.6667, 0.2128], ["Si", 0.3333, 0.1667, 0.2128], ["Si", 0.5, 0.5, 0.2128], ["Si", 0.6667, 0.8333, 0.2128], ["Si", 0.5, 1.0, 0.2128], ["Si", 0.6667, 0.3333, 0.2128], ["Si", 0.8333, 0.6667, 0.2128], ["Si", 0.8333, 0.1667, 0.2128], ["C", 0.1667, 0.6667, 0.2261], ["C", 0.3333, 0.0, 0.2261], ["C", 0.1667, 0.1667, 0.2261], ["C", 0.3333, 0.5, 0.2261], ["C", 0.5, 0.8333, 0.2261], ["C", 0.5, 0.3333, 0.2261], ["C", 0.6667, 0.6667, 0.2261], ["C", 0.8333, 0.0, 0.2261], ["C", 0.6667, 0.1667, 0.2261], ["C", 0.8333, 0.5, 0.2261], ["C", 0.0, 0.8333, 0.2261], ["C", 0.0, 0.3333, 0.2261], ["H", 0.1667, 0.6667, 0.2488], ["H", 0.3333, 0.0, 0.2488], ["H", 0.1667, 0.1667, 0.2488], ["H", 0.3333, 0.5, 0.2488], ["H", 0.5, 0.8333, 0.2488], ["H", 0.5, 0.3333, 0.2488], ["H", 0.6667, 0.6667, 0.2488], ["H", 0.8333, 0.0, 0.2488], ["H", 0.6667, 0.1667, 0.2488], ["H", 0.8333, 0.5, 0.2488], ["H", 0.0, 0.8333, 0.2488], ["H", 0.0, 0.3333, 0.2488], ["Mg", 0.3925, 0.0992, 0.8946], ["O", 0.1852, 0.4405, 0.7192], ["Zn", 0.4993, 0.135, 0.772], ["O", 0.8344, 0.4941, 0.6594], ["Zn", 0.8209, 0.8274, 0.7744], ["Mg", 0.1658, 0.4961, 0.6395], ["O", 0.2196, 0.9391, 0.9137], ["O", 0.5493, 0.7308, 0.8621], ["Mg", 0.3098, 0.3821, 0.7414], ["O", 0.8237, 0.6651, 0.9646], ["Mg", 0.5664, 0.9044, 0.8786], ["O", 0.2472, 0.2006, 0.8988], ["Mg", 0.5083, 0.8306, 0.9433], ["O", 0.9563, 0.7824, 0.7565], ["Zn", 0.2899, 0.6151, 0.6931], ["O", 0.9958, 0.6428, 0.9068], ["Zn", 0.1745, 0.8446, 0.6852], ["N", 0.6264, 0.1292, 0.6633], ["Zn", 0.8261, 0.3084, 0.6436], ["O", 0.0041, 0.0038, 0.9659], ["Mg", 0.3123, 0.2633, 0.8581], ["Zn", 0.3618, 0.836, 0.7994], ["Mg", 0.861, 0.654, 0.8796], ["Mg", 0.5068, 0.3145, 0.9466], ["Zn", 0.4248, 0.6243, 0.7757], ["Zn", 0.997, 0.3322, 0.9437], ["Zn", 0.251, 0.0777, 0.8023], ["N", 0.7268, 0.0802, 0.8549], ["O", 0.3272, 0.1654, 0.9646], ["O", 0.0007, 0.505, 0.9652], ["O", 0.1743, 0.3423, 0.6137], ["N", 0.734, 0.4096, 0.777], ["O", 0.6352, 0.6765, 0.6761], ["N", 0.9421, 0.5044, 0.7256], ["O", 0.3255, 0.4503, 0.867], ["Mg", 0.1797, 0.7971, 0.8808], ["N", 0.4286, 0.7157, 0.8091], ["O", 0.9526, 0.0352, 0.9124], ["Mg", 0.1136, 0.503, 0.753], ["O", 0.5039, 0.498, 0.6145], ["Zn", 0.3286, 0.3238, 0.6367], ["O", 0.511, 0.5657, 0.7476], ["O", 0.1544, 0.8262, 0.6148], ["N", 0.1701, 0.1687, 0.8234], ["O", 0.4342, 0.7652, 0.7177], ["Zn", 0.8948, 0.5784, 0.7604], ["Mg", 0.5097, 0.5796, 0.8881], ["O", 0.5053, 0.4871, 0.9654], ["N", 0.5286, 0.1417, 0.7299], ["Zn", 0.4958, 0.6537, 0.6377], ["Zn", 0.7665, 0.0076, 0.8205], ["Mg", 0.9939, 0.3754, 0.7012], ["O", 0.6586, 0.9793, 0.9162], ["O", 0.32, 0.002, 0.6617], ["O", 0.8446, 0.203, 0.7227], ["O", 0.3746, 0.2604, 0.7687], ["O", 0.0146, 0.505, 0.614], ["Zn", 0.9981, 0.4932, 0.883], ["O", 0.5332, 0.4859, 0.8125], ["Zn", 0.7972, 0.2735, 0.7919], ["Zn", 0.481, 0.4675, 0.6834], ["N", 0.1723, 0.337, 0.9612], ["Mg", 0.32, 0.8361, 0.6365], ["O", 0.4996, 0.3277, 0.6589], ["O", 0.1556, 0.1645, 0.6587], ["O", 0.5667, 0.2304, 0.9161], ["Zn", 0.337, 0.6276, 0.8467], ["O", 0.0986, 0.6327, 0.7813], ["Zn", 0.4384, 0.939, 0.7229], ["Mg", 0.8967, 0.0862, 0.7445], ["Mg", 0.9961, 0.9471, 0.8324], ["Zn", 0.6615, 0.1494, 0.9411], ["Mg", 0.2964, 0.1191, 0.7358], ["O", 0.4952, 0.9917, 0.9649], ["N", 0.8288, 0.1684, 0.9625], ["O", 0.867, 0.1359, 0.7834], ["Mg", 0.0449, 0.5657, 0.8208], ["Zn", 0.5276, 0.0781, 0.8441], ["N", 0.836, 0.1655, 0.6163], ["Mg", 0.7445, 0.3151, 0.7364], ["Zn", 0.3333, 0.353, 0.8022], ["O", 0.3998, 0.9393, 0.872], ["O", 0.6588, 0.3184, 0.6127], ["O", 0.1847, 0.6827, 0.6653], ["O", 0.9663, 0.3606, 0.8195], ["Zn", 0.6692, 0.4728, 0.6368], ["O", 0.3411, 0.6836, 0.9665], ["O", 0.3335, 0.1637, 0.6125], ["Zn", 0.1616, 0.2195, 0.6958], ["Mg", 0.494, 0.1583, 0.6341], ["Mg", 0.0554, 0.2604, 0.8019], ["O", 0.368, 0.2964, 0.7094], ["O", 0.6629, 0.8266, 0.6182], ["Mg", 0.1501, 0.814, 0.7605], ["Mg", 0.4703, 0.1804, 0.6878], ["Mg", 0.6374, 0.379, 0.8237], ["Zn", 0.1968, 0.8793, 0.9508], ["O", 0.2165, 0.4128, 0.7772], ["Mg", 0.6517, 0.6502, 0.9421], ["N", 0.8029, 0.8512, 0.813], ["Zn", 0.7035, 0.1179, 0.6959], ["Mg", 0.8846, 0.5536, 0.9412], ["Mg", 0.6047, 0.7343, 0.717], ["O", 0.0107, 0.3336, 0.6631], ["O", 0.3411, 0.5155, 0.6633], ["Zn", 0.0776, 0.9853, 0.8948], ["O", 0.2224, 0.9094, 0.7237], ["Zn", 0.6529, 0.3692, 0.8852], ["N", 0.9872, 0.3281, 0.9016], ["N", 0.3099, 0.963, 0.7853], ["Mg", 0.9958, 0.6468, 0.6364], ["O", 0.9894, 0.988, 0.6168], ["O", 0.832, 0.6672, 0.6164], ["O", 0.7837, 0.8775, 0.7357], ["O", 0.9634, 0.7968, 0.6805], ["O", 0.6695, 0.8243, 0.9656], ["Mg", 0.8317, 0.9936, 0.9455], ["Mg", 0.9687, 0.8848, 0.72], ["O", 0.6774, 0.563, 0.9049], ["Zn", 0.1695, 0.0122, 0.6371], ["O", 0.4821, 0.9875, 0.6129], ["Mg", 0.1554, 0.1558, 0.9407], ["Mg", 0.8417, 0.1119, 0.8933], ["O", 0.0232, 0.8477, 0.8642], ["Mg", 0.8121, 0.7907, 0.6471], ["Zn", 0.6634, 0.018, 0.6338], ["O", 0.5971, 0.1776, 0.8092], ["O", 0.4825, 0.2412, 0.8588], ["Zn", 0.9065, 0.5916, 0.6943], ["Zn", 0.1608, 0.3434, 0.8903], ["Zn", 0.3258, 0.5116, 0.9461], ["Mg", 0.011, 0.1845, 0.6362], ["O", 0.086, 0.1005, 0.73], ["Zn", 0.8235, 0.2867, 0.8504], ["O", 0.1602, 0.6336, 0.8561], ["N", 0.8077, 0.4617, 0.8566], ["O", 0.6821, 0.3504, 0.9658], ["O", 0.3346, 0.6728, 0.6154], ["Mg", 0.6014, 0.6947, 0.8244], ["O", 0.4764, 0.65, 0.9229], ["Zn", 0.5804, 0.4495, 0.7686]]}, "structure_after_r2scan": {"lattice_angstrom": [[9.228, 5.328, 0.0], [-9.228, 5.328, 0.0], [0.0, 0.0, 47.325]], "sites_fractional": [["Si", 0.0024, 0.4979, 0.5794], ["Si", 0.1638, 0.8316, 0.5791], ["Si", 0.9961, 0.996, 0.5807], ["Si", 0.1679, 0.3343, 0.5787], ["Si", 0.3339, 0.6673, 0.5797], ["Si", 0.3337, 0.1654, 0.5779], ["Si", 0.5005, 0.4987, 0.5793], ["Si", 0.6669, 0.832, 0.5804], ["Si", 0.4974, 0.9971, 0.5779], ["Si", 0.6662, 0.3297, 0.5784], ["Si", 0.8325, 0.6646, 0.5804], ["Si", 0.8343, 0.1668, 0.5802], ["C", 0.1675, 0.6669, 0.5662], ["C", 0.3308, 0.9974, 0.5654], ["C", 0.1643, 0.1641, 0.5666], ["C", 0.3349, 0.5011, 0.5662], ["C", 0.5012, 0.8315, 0.5663], ["C", 0.5003, 0.3331, 0.5655], ["C", 0.6673, 0.6662, 0.5669], ["C", 0.8321, 0.9976, 0.5668], ["C", 0.6658, 0.1638, 0.5656], ["C", 0.8343, 0.4993, 0.5667], ["C", 0.9976, 0.8314, 0.5666], ["C", 0.0009, 0.3327, 0.5657], ["Si", 0.1669, 0.6667, 0.5261], ["Si", 0.3326, 0.9993, 0.5257], ["Si", 0.1655, 0.1657, 0.5262], ["Si", 0.3336, 0.5004, 0.5261], ["Si", 0.5005, 0.8328, 0.5261], ["Si", 0.5, 0.3334, 0.5258], ["Si", 0.667, 0.6669, 0.5263], ["Si", 0.833, 0.9994, 0.5264], ["Si", 0.6668, 0.1661, 0.5259], ["Si", 0.8337, 0.5002, 0.5263], ["Si", 0.9992, 0.8329, 0.5263], ["Si", 0.9999, 0.3331, 0.526], ["C", 0.1667, 0.5, 0.5127], ["C", 0.3333, 0.8333, 0.5127], ["C", 0.1667, 1.0, 0.5127], ["C", 0.3333, 0.3333, 0.5127], ["C", 0.5, 0.6667, 0.5127], ["C", 0.5, 0.1667, 0.5127], ["C", 0.6667, 0.5, 0.5127], ["C", 0.8333, 0.8333, 0.5127], ["C", 0.6667, 1.0, 0.5127], ["C", 0.8333, 0.3333, 0.5127], ["C", 0.0, 0.6667, 0.5127], ["C", 0.0, 0.1667, 0.5127], ["Si", 0.1667, 0.5, 0.4727], ["Si", 0.3333, 0.8333, 0.4727], ["Si", 0.1667, 1.0, 0.4727], ["Si", 0.3333, 0.3333, 0.4727], ["Si", 0.5, 0.6667, 0.4727], ["Si", 0.5, 0.1667, 0.4727], ["Si", 0.6667, 0.5, 0.4727], ["Si", 0.8333, 0.8333, 0.4727], ["Si", 0.6667, 1.0, 0.4727], ["Si", 0.8333, 0.3333, 0.4727], ["Si", 0.0, 0.6667, 0.4727], ["Si", 0.0, 0.1667, 0.4727], ["C", 0.1667, 0.6667, 0.4593], ["C", 0.3333, 0.0, 0.4593], ["C", 0.1667, 0.1667, 0.4593], ["C", 0.3333, 0.5, 0.4593], ["C", 0.5, 0.8333, 0.4593], ["C", 0.5, 0.3333, 0.4593], ["C", 0.6667, 0.6667, 0.4593], ["C", 0.8333, 0.0, 0.4593], ["C", 0.6667, 0.1667, 0.4593], ["C", 0.8333, 0.5, 0.4593], ["C", 0.0, 0.8333, 0.4593], ["C", 0.0, 0.3333, 0.4593], ["Si", 0.1667, 0.6667, 0.4194], ["Si", 0.3333, 0.0, 0.4194], ["Si", 0.1667, 0.1667, 0.4194], ["Si", 0.3333, 0.5, 0.4194], ["Si", 0.5, 0.8333, 0.4194], ["Si", 0.5, 0.3333, 0.4194], ["Si", 0.6667, 0.6667, 0.4194], ["Si", 0.8333, 0.0, 0.4194], ["Si", 0.6667, 0.1667, 0.4194], ["Si", 0.8333, 0.5, 0.4194], ["Si", 0.0, 0.8333, 0.4194], ["Si", 0.0, 0.3333, 0.4194], ["C", 1.0, 0.5, 0.4063], ["C", 0.1667, 0.8333, 0.4063], ["C", 0.0, 0.0, 0.4063], ["C", 0.1667, 0.3333, 0.4063], ["C", 0.3333, 0.6667, 0.4063], ["C", 0.3333, 0.1667, 0.4063], ["C", 0.5, 0.5, 0.4063], ["C", 0.6667, 0.8333, 0.4063], ["C", 0.5, 1.0, 0.4063], ["C", 0.6667, 0.3333, 0.4063], ["C", 0.8333, 0.6667, 0.4063], ["C", 0.8333, 0.1667, 0.4063], ["Si", 1.0, 0.5, 0.3663], ["Si", 0.1667, 0.8333, 0.3663], ["Si", 0.0, 0.0, 0.3663], ["Si", 0.1667, 0.3333, 0.3663], ["Si", 0.3333, 0.6667, 0.3663], ["Si", 0.3333, 0.1667, 0.3663], ["Si", 0.5, 0.5, 0.3663], ["Si", 0.6667, 0.8333, 0.3663], ["Si", 0.5, 1.0, 0.3663], ["Si", 0.6667, 0.3333, 0.3663], ["Si", 0.8333, 0.6667, 0.3663], ["Si", 0.8333, 0.1667, 0.3663], ["C", 0.1667, 0.6667, 0.3529], ["C", 0.3333, 0.0, 0.3529], ["C", 0.1667, 0.1667, 0.3529], ["C", 0.3333, 0.5, 0.3529], ["C", 0.5, 0.8333, 0.3529], ["C", 0.5, 0.3333, 0.3529], ["C", 0.6667, 0.6667, 0.3529], ["C", 0.8333, 0.0, 0.3529], ["C", 0.6667, 0.1667, 0.3529], ["C", 0.8333, 0.5, 0.3529], ["C", 0.0, 0.8333, 0.3529], ["C", 0.0, 0.3333, 0.3529], ["H", 0.1667, 0.6667, 0.3303], ["H", 0.3333, 0.0, 0.3303], ["H", 0.1667, 0.1667, 0.3303], ["H", 0.3333, 0.5, 0.3303], ["H", 0.5, 0.8333, 0.3303], ["H", 0.5, 0.3333, 0.3303], ["H", 0.6667, 0.6667, 0.3303], ["H", 0.8333, 0.0, 0.3303], ["H", 0.6667, 0.1667, 0.3303], ["H", 0.8333, 0.5, 0.3303], ["H", 0.0, 0.8333, 0.3303], ["H", 0.0, 0.3333, 0.3303], ["Si", 0.0006, 0.5022, 0.9993], ["Si", 0.1675, 0.8351, 0.9997], ["Si", 1.0, 0.0007, 0.9995], ["Si", 0.1662, 0.3346, 0.9974], ["Si", 0.3335, 0.6708, 0.0], ["Si", 0.3307, 0.1663, 0.9998], ["Si", 0.5001, 0.4979, 0.9997], ["Si", 0.667, 0.8327, 0.9999], ["Si", 0.4984, 0.0004, 0.9995], ["Si", 0.6692, 0.3334, 0.0002], ["Si", 0.8311, 0.6667, 0.9987], ["Si", 0.8329, 0.1685, 0.9983], ["C", 0.1661, 0.6675, 0.0133], ["C", 0.3345, 0.0026, 0.0135], ["C", 0.166, 0.1681, 0.0128], ["C", 0.3333, 0.501, 0.0122], ["C", 0.5014, 0.8356, 0.0132], ["C", 0.499, 0.3319, 0.0131], ["C", 0.6654, 0.6656, 0.0129], ["C", 0.8327, 0.0004, 0.0127], ["C", 0.6651, 0.1654, 0.0132], ["C", 0.8337, 0.5017, 0.013], ["C", 0.998, 0.8326, 0.0126], ["C", 0.0003, 0.3349, 0.0124], ["Si", 0.1665, 0.6672, 0.053], ["Si", 0.3334, 0.0005, 0.0532], ["Si", 0.1666, 0.1675, 0.0527], ["Si", 0.333, 0.4998, 0.0526], ["Si", 0.5006, 0.8341, 0.053], ["Si", 0.4998, 0.3329, 0.053], ["Si", 0.6666, 0.6664, 0.0529], ["Si", 0.8332, 0.0004, 0.0527], ["Si", 0.6667, 0.166, 0.053], ["Si", 0.8338, 0.5006, 0.0528], ["Si", 0.9998, 0.833, 0.0528], ["Si", 0.0003, 0.3335, 0.0525], ["C", 0.1667, 0.5, 0.0664], ["C", 0.3333, 0.8333, 0.0664], ["C", 0.1667, 1.0, 0.0664], ["C", 0.3333, 0.3333, 0.0664], ["C", 0.5, 0.6667, 0.0664], ["C", 0.5, 0.1667, 0.0664], ["C", 0.6667, 0.5, 0.0664], ["C", 0.8333, 0.8333, 0.0664], ["C", 0.6667, 1.0, 0.0664], ["C", 0.8333, 0.3333, 0.0664], ["C", 0.0, 0.6667, 0.0664], ["C", 0.0, 0.1667, 0.0664], ["Si", 0.1667, 0.5, 0.1064], ["Si", 0.3333, 0.8333, 0.1064], ["Si", 0.1667, 1.0, 0.1064], ["Si", 0.3333, 0.3333, 0.1064], ["Si", 0.5, 0.6667, 0.1064], ["Si", 0.5, 0.1667, 0.1064], ["Si", 0.6667, 0.5, 0.1064], ["Si", 0.8333, 0.8333, 0.1064], ["Si", 0.6667, 1.0, 0.1064], ["Si", 0.8333, 0.3333, 0.1064], ["Si", 0.0, 0.6667, 0.1064], ["Si", 0.0, 0.1667, 0.1064], ["C", 0.1667, 0.6667, 0.1197], ["C", 0.3333, 0.0, 0.1197], ["C", 0.1667, 0.1667, 0.1197], ["C", 0.3333, 0.5, 0.1197], ["C", 0.5, 0.8333, 0.1197], ["C", 0.5, 0.3333, 0.1197], ["C", 0.6667, 0.6667, 0.1197], ["C", 0.8333, 0.0, 0.1197], ["C", 0.6667, 0.1667, 0.1197], ["C", 0.8333, 0.5, 0.1197], ["C", 0.0, 0.8333, 0.1197], ["C", 0.0, 0.3333, 0.1197], ["Si", 0.1667, 0.6667, 0.1596], ["Si", 0.3333, 0.0, 0.1596], ["Si", 0.1667, 0.1667, 0.1596], ["Si", 0.3333, 0.5, 0.1596], ["Si", 0.5, 0.8333, 0.1596], ["Si", 0.5, 0.3333, 0.1596], ["Si", 0.6667, 0.6667, 0.1596], ["Si", 0.8333, 0.0, 0.1596], ["Si", 0.6667, 0.1667, 0.1596], ["Si", 0.8333, 0.5, 0.1596], ["Si", 0.0, 0.8333, 0.1596], ["Si", 0.0, 0.3333, 0.1596], ["C", 1.0, 0.5, 0.1728], ["C", 0.1667, 0.8333, 0.1728], ["C", 0.0, 0.0, 0.1728], ["C", 0.1667, 0.3333, 0.1728], ["C", 0.3333, 0.6667, 0.1728], ["C", 0.3333, 0.1667, 0.1728], ["C", 0.5, 0.5, 0.1728], ["C", 0.6667, 0.8333, 0.1728], ["C", 0.5, 1.0, 0.1728], ["C", 0.6667, 0.3333, 0.1728], ["C", 0.8333, 0.6667, 0.1728], ["C", 0.8333, 0.1667, 0.1728], ["Si", 1.0, 0.5, 0.2128], ["Si", 0.1667, 0.8333, 0.2128], ["Si", 0.0, 0.0, 0.2128], ["Si", 0.1667, 0.3333, 0.2128], ["Si", 0.3333, 0.6667, 0.2128], ["Si", 0.3333, 0.1667, 0.2128], ["Si", 0.5, 0.5, 0.2128], ["Si", 0.6667, 0.8333, 0.2128], ["Si", 0.5, 1.0, 0.2128], ["Si", 0.6667, 0.3333, 0.2128], ["Si", 0.8333, 0.6667, 0.2128], ["Si", 0.8333, 0.1667, 0.2128], ["C", 0.1667, 0.6667, 0.2261], ["C", 0.3333, 0.0, 0.2261], ["C", 0.1667, 0.1667, 0.2261], ["C", 0.3333, 0.5, 0.2261], ["C", 0.5, 0.8333, 0.2261], ["C", 0.5, 0.3333, 0.2261], ["C", 0.6667, 0.6667, 0.2261], ["C", 0.8333, 0.0, 0.2261], ["C", 0.6667, 0.1667, 0.2261], ["C", 0.8333, 0.5, 0.2261], ["C", 0.0, 0.8333, 0.2261], ["C", 0.0, 0.3333, 0.2261], ["H", 0.1667, 0.6667, 0.2488], ["H", 0.3333, 0.0, 0.2488], ["H", 0.1667, 0.1667, 0.2488], ["H", 0.3333, 0.5, 0.2488], ["H", 0.5, 0.8333, 0.2488], ["H", 0.5, 0.3333, 0.2488], ["H", 0.6667, 0.6667, 0.2488], ["H", 0.8333, 0.0, 0.2488], ["H", 0.6667, 0.1667, 0.2488], ["H", 0.8333, 0.5, 0.2488], ["H", 0.0, 0.8333, 0.2488], ["H", 0.0, 0.3333, 0.2488], ["Mg", 0.3936, 0.119, 0.893], ["O", 0.1726, 0.4619, 0.7187], ["Zn", 0.4967, 0.1684, 0.7688], ["O", 0.8432, 0.4914, 0.6599], ["Zn", 0.8153, 0.8543, 0.7722], ["Mg", 0.1701, 0.4966, 0.6388], ["O", 0.2272, 0.9583, 0.9138], ["O", 0.5423, 0.7496, 0.8608], ["Mg", 0.3004, 0.4047, 0.7401], ["O", 0.8238, 0.6657, 0.9638], ["Mg", 0.5624, 0.9233, 0.8779], ["O", 0.2447, 0.2134, 0.8976], ["Mg", 0.507, 0.8336, 0.9432], ["O", 0.9468, 0.8037, 0.7537], ["Zn", 0.2823, 0.6272, 0.6928], ["O", 0.0075, 0.6681, 0.9037], ["Zn", 0.168, 0.8509, 0.6842], ["N", 0.6474, 0.1272, 0.6602], ["Zn", 0.8308, 0.3076, 0.6423], ["O", 0.0011, 0.0044, 0.9652], ["Mg", 0.3077, 0.2787, 0.8571], ["Zn", 0.3625, 0.8645, 0.7978], ["Mg", 0.8643, 0.6723, 0.8779], ["Mg", 0.5044, 0.3169, 0.9469], ["Zn", 0.4153, 0.6422, 0.7748], ["Zn", 0.9928, 0.3393, 0.9436], ["Zn", 0.2503, 0.0943, 0.8012], ["N", 0.7257, 0.0998, 0.8541], ["O", 0.3238, 0.1597, 0.9643], ["O", 0.0022, 0.5097, 0.9648], ["O", 0.1762, 0.3421, 0.6135], ["N", 0.7178, 0.4198, 0.7735], ["O", 0.6345, 0.6851, 0.6744], ["N", 0.9379, 0.5328, 0.7247], ["O", 0.3209, 0.4652, 0.8653], ["Mg", 0.1839, 0.8162, 0.8797], ["N", 0.4241, 0.739, 0.8076], ["O", 0.9476, 0.0424, 0.9112], ["Mg", 0.099, 0.5181, 0.7537], ["O", 0.5044, 0.4996, 0.6144], ["Zn", 0.3342, 0.3245, 0.6359], ["O", 0.5006, 0.5855, 0.7455], ["O", 0.1563, 0.8288, 0.6144], ["N", 0.1668, 0.1854, 0.8217], ["O", 0.4274, 0.7874, 0.7147], ["Zn", 0.8822, 0.5991, 0.7603], ["Mg", 0.5064, 0.597, 0.8864], ["O", 0.5028, 0.4878, 0.9646], ["N", 0.5268, 0.1617, 0.725], ["Zn", 0.4986, 0.6568, 0.6379], ["Zn", 0.7635, 0.0266, 0.8196], ["Mg", 0.9814, 0.3995, 0.6994], ["O", 0.6535, 0.9927, 0.9159], ["O", 0.3279, 0.0064, 0.6615], ["O", 0.834, 0.2315, 0.7209], ["O", 0.3638, 0.2793, 0.7665], ["O", 0.0144, 0.5019, 0.614], ["Zn", 0.0045, 0.5092, 0.883], ["O", 0.5281, 0.507, 0.8099], ["Zn", 0.7869, 0.2888, 0.7912], ["Zn", 0.4785, 0.479, 0.6836], ["N", 0.168, 0.3381, 0.9605], ["Mg", 0.3223, 0.8389, 0.6362], ["O", 0.5041, 0.3364, 0.6596], ["O", 0.1668, 0.1661, 0.6586], ["O", 0.5669, 0.2462, 0.9144], ["Zn", 0.3319, 0.6443, 0.8454], ["O", 0.0805, 0.6504, 0.781], ["Zn", 0.4177, 0.953, 0.7228], ["Mg", 0.8831, 0.1086, 0.7417], ["Mg", 0.9933, 0.9665, 0.8318], ["Zn", 0.6592, 0.1617, 0.9415], ["Mg", 0.258, 0.1333, 0.7363], ["O", 0.4846, 0.9929, 0.9643], ["N", 0.8284, 0.1711, 0.9622], ["O", 0.8588, 0.1527, 0.7813], ["Mg", 0.0275, 0.5809, 0.8215], ["Zn", 0.5313, 0.1013, 0.843], ["N", 0.8437, 0.1675, 0.6159], ["Mg", 0.7401, 0.3425, 0.7346], ["Zn", 0.3256, 0.3702, 0.8015], ["O", 0.3979, 0.9596, 0.8698], ["O", 0.6613, 0.3202, 0.6128], ["O", 0.1773, 0.6885, 0.6641], ["O", 0.9584, 0.3776, 0.8171], ["Zn", 0.6756, 0.4747, 0.6376], ["O", 0.3389, 0.6851, 0.966], ["O", 0.3396, 0.1642, 0.6125], ["Zn", 0.1409, 0.2564, 0.6921], ["Mg", 0.5021, 0.1592, 0.6354], ["Mg", 0.047, 0.2753, 0.8006], ["O", 0.3465, 0.3103, 0.708], ["O", 0.6655, 0.8275, 0.6168], ["Mg", 0.138, 0.8297, 0.759], ["Mg", 0.4185, 0.1862, 0.6886], ["Mg", 0.6271, 0.3945, 0.8237], ["Zn", 0.2526, 0.9332, 0.9527], ["O", 0.2086, 0.4316, 0.776], ["Mg", 0.6513, 0.6514, 0.941], ["N", 0.8015, 0.8715, 0.8113], ["Zn", 0.6658, 0.1313, 0.6983], ["Mg", 0.9579, 0.631, 0.9424], ["Mg", 0.5946, 0.7528, 0.7157], ["O", 0.0254, 0.3297, 0.665], ["O", 0.3401, 0.5264, 0.6636], ["Zn", 0.0782, 0.9959, 0.8949], ["O", 0.2114, 0.9341, 0.7215], ["Zn", 0.6558, 0.3931, 0.8847], ["N", 0.988, 0.3419, 0.9012], ["N", 0.3087, 0.9865, 0.7804], ["Mg", 0.9998, 0.6476, 0.6364], ["O", 0.9895, 0.9874, 0.6161], ["O", 0.8329, 0.6645, 0.6161], ["O", 0.7733, 0.8982, 0.7331], ["O", 0.9583, 0.8096, 0.6774], ["O", 0.6682, 0.8267, 0.9647], ["Mg", 0.8306, 0.996, 0.9452], ["Mg", 0.956, 0.9045, 0.7173], ["O", 0.6779, 0.5851, 0.9008], ["Zn", 0.1725, 0.0135, 0.6363], ["O", 0.4852, 0.988, 0.6126], ["Mg", 0.1511, 0.1573, 0.9408], ["Mg", 0.8399, 0.1261, 0.8932], ["O", 0.0268, 0.867, 0.8626], ["Mg", 0.8171, 0.8002, 0.6444], ["Zn", 0.67, 0.0093, 0.6326], ["O", 0.5871, 0.1954, 0.8072], ["O", 0.4832, 0.2642, 0.8571], ["Zn", 0.8969, 0.6137, 0.6936], ["Zn", 0.1649, 0.3557, 0.8916], ["Zn", 0.325, 0.5156, 0.9463], ["Mg", 0.0176, 0.1818, 0.6361], ["O", 0.0669, 0.12, 0.7261], ["Zn", 0.8245, 0.3075, 0.8503], ["O", 0.157, 0.65, 0.8547], ["N", 0.8094, 0.4836, 0.8539], ["O", 0.6653, 0.3271, 0.9662], ["O", 0.3353, 0.6738, 0.615], ["Mg", 0.598, 0.7171, 0.8232], ["O", 0.4727, 0.6545, 0.9223], ["Zn", 0.5715, 0.4735, 0.768]]}, "definitions": "The barrier for holes is the channel's valence edge less the insulator's, and that for electrons is the insulator's conduction edge less the channel's. By our own rule, the glass's valence edge passes over one filled level for every 20 anions, which in oxides usually puts it 0.2 to 0.7 eV under the highest, and with nitrogen can put it further. Its conduction edge passes over up to as many empty levels that are spread over fewer than ten atoms.", "notes_on_the_results": {"why_null": "On GaN, this method put the conduction edge about 3 eV too low for MgO, and 1.5 eV too high for an oxide of Al and Ti, so it gives no barrier for electrons for insulators like those. Most of this design's stacks have no gap, so charge can cross their interfaces and pin the line-up. The mean barriers are left null, as are those of each stack with no gap."}, "run_times": ["r²SCAN and HSE06 on the channel's crystal (8 atoms): 8 s on 16 vCPUs (Intel Xeon).", "melt, quench and vibrations of the glass with PET-MAD, 6 runs (141 atoms): 3,472 to 3,669 s each on 4 vCPUs (AMD EPYC).", "r²SCAN relaxation of the glass in the DFT code, 6 runs (141 atoms): 331 to 997 s each on 16 vCPUs (AMD EPYC, Intel Xeon).", "levels of the glass in the DFT code, once with HSE06 and twice with dielectric-dependent PBE0, 6 runs (141 atoms): 510 to 981 s each on 16 vCPUs (AMD EPYC, Intel Xeon).", "melt and quench of the insulator on the channel with PET-MAD, 10 runs (309 atoms): 770 to 2,402 s each on 16 vCPUs (AMD EPYC, Intel Xeon).", "r²SCAN relaxation of the stack in the DFT code, 10 runs (405 atoms): 262 to 805 s each on 16 vCPUs (AMD EPYC, Intel Xeon)."]}